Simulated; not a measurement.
{"formula": "ThHSI", "space_group": "R3m", "property": "relaxed structure and formation energy", "method": {"name": "r²SCAN+rVV10", "program": "our DFT code", "known_error": "On layered crystals in our tests, it missed measured formation enthalpies by 0.08 eV per atom and volumes by 1.9% on average. Its competing phases and elements may have used any of our builds. Put on one zero, their energies agreed within 0.13 meV per atom in nine of ten, but about one magnetic run in fifty ended in another state."}, "notes": ["A learned potential took the relaxation's first steps, and DFT finished it. No distortion of lower symmetry was looked for, except any that an order of spins or orbitals brings, so the crystal may be unstable against one.", "The values with spin–orbit coupling rest on a further run, with no atom moved. All the others leave it out. In our tests on ThN and ThTe, the coupling raised the formation energy by 0.01 eV per atom in our DFT code, but by 0.06 and 0.03 in VASP.", "The hull is built from a list of measured and predicted phases of these elements, in the same method. Most of those were relaxed by a learned potential and then loosely by DFT, which in a few left the potential's cell as it was.", "In our tests the cohesive energies of Th to Cm missed by up to 1 eV per atom.", "The formation energy leaves out zero-point energy, which matters with so much hydrogen.", "Our list of phases has no other structure of this formula, so none was compared.", "Thorium has no stable isotope, so this crystal is radioactive.", "The gap in r²SCAN+rVV10 is typically 20 to 30% too narrow, by our tests."], "values": {"formation_energy_eV_per_atom": -1.549, "energy_above_hull_meV_per_atom": 10, "cohesive_energy_eV_per_atom": 4.85, "band_gap_eV": 3.37, "gap_is_direct": false, "least_direct_gap_eV": 3.59, "density_g_per_cm3": 6.5, "volume_Å3_per_atom": 25.05, "magnetic_order": "none", "formation_energy_with_spin_orbit_eV_per_atom": -1.543, "band_gap_with_spin_orbit_eV": 3.27, "least_direct_gap_with_spin_orbit_eV": 3.46, "dimensions_of_bonding": 2, "is_polar": true, "nearest_neighbours_Å": {"Th–H": 2.35, "Th–S": 2.79, "H–I": 3.14}, "neighbours": {"Th": "3 H at 2.35 Å, 3 S at 2.79 Å and 3 I at 3.28 Å", "H": "3 Th at 2.35 Å", "S": "3 Th at 2.79 Å", "I": "3 H at 3.14 Å and 3 Th at 3.28 Å"}, "lowest_mixture_of_other_formulas": [{"formula": "ThH2I2", "space_group": "P-3m1", "share_of_atoms": 0.625, "formation_energy_eV_per_atom": -1.096, "structure_is_from": "our own calculations"}, {"formula": "ThS2", "space_group": "Pnma", "share_of_atoms": 0.375, "formation_energy_eV_per_atom": -2.329, "structure_is_from": "the Materials Project"}], "energy_above_that_mixture_meV_per_atom": 10}, "structure": {"cell": {"a": 4.061, "c": 21.045}, "sites": [["Th", "3a", 0, 0, 0], ["H", "3a", 0, 0, 0.343], ["S", "3a", 0, 0, 0.5949], ["I", "3a", 0, 0, 0.7756]], "relaxed_in": "r²SCAN+rVV10", "before_relaxation": {"source": "a calculated one from the Alexandria database", "space_group": "R3m", "cell": {"a": 4.079, "c": 22.507}, "sites": [["Th", "3a", 0, 0, 0], ["H", "3a", 0, 0, 0.3427], ["S", "3a", 0, 0, 0.6001], ["I", "3a", 0, 0, 0.7687]]}}, "notes_on_the_results": {"notes": ["Through its 3 H, 3 S and 3 I, Th shares faces with 6 Th.", "The strongest bonds, judged by their lengths, form layers, and the shortest contact between those is S–I at 3.98 Å.", "The formation energy is relative to fcc Th, H₂ molecules, orthorhombic S₈ and solid I₂.", "No moments survive from a start with parallel spins.", "The band gap is indirect, from a point near k = (0.12, 0.12, 0) to a point near k = (0.33, 0.34, 0.09). The least direct gap lies at a point near k = (0.12, 0.12, 0). Here k is in the reciprocal axes of the conventional cell."]}, "run_times": {"relaxation_and_ground_state": ["The learned potential PET-MAD, first guess at the structure, which DFT may not use (4 atoms): 17 s on 4 vCPUs (Intel Xeon).", "Our DFT code, r²SCAN+rVV10 single point, 2 runs (4 atoms): 3 s (64 k-points) and 5 s (100 k-points, spin-polarised) on 4 vCPUs (AMD EPYC).", "Our DFT code, r²SCAN+rVV10 relaxation, 2 runs (4 atoms): 6 s (400 k-points, 2 steps) and 8 s (100 k-points, 8 steps) on 4 vCPUs (AMD EPYC).", "Our DFT code, r²SCAN+rVV10 single point with band energies, 3 runs (4 atoms, 108 k-points): from 4 s (bands at 24 k-points) to 8 s (bands at 69 k-points) on 4 vCPUs (AMD EPYC), summing to 18 s.", "Our DFT code, r²SCAN+rVV10+SOC single point with band energies (4 atoms, 64 k-points, bands at 11 k-points): 6 s on 4 vCPUs (AMD EPYC).", "Together these used 4.2 vCPU-minutes."]}}